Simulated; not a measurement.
{"formula": "Ni3S2", "space_group": "R32", "property": "sound speeds, the Debye temperature, and rough estimates of the thermal conductivity", "method": {"name": "Christoffel's equation for sound, starting from the crystal as relaxed in PBE", "program": "dft", "run_in": "PBE", "by_quantity": ["Debye temperature, longitudinal speed of sound, transverse speed of sound: PBE, from the elastic constants"], "in_general": "The elastic constants, from strained cells in the ground state's own method, give the speeds and the Debye temperature. Cahill's model gives the conductivity of a glass, and Slack's formula a rough one for the crystal, with no scattering calculated and the anharmonicity guessed from Poisson's ratio. In our test on 51 measured crystals, with r²SCAN's elastic constants, Slack's was typically off by a factor of 2.6, either way. The ground state's own program gives the stresses. Our own scripts fit the elastic constants to them, and apply the published formulas."}, "values": {"longitudinal_sound_speed_of_a_polycrystal_in_km/s": 5.83, "shear_sound_speed_of_a_polycrystal_in_km/s": 3.07, "Debye_mean_of_the_sound_speeds_in_km/s": 3.42, "highest_sound_speed_in_any_direction_in_km/s": 6.01, "lowest_sound_speed_in_any_direction_in_km/s": 2.81, "acoustic_impedance_of_a_polycrystal_in_MRayl": 34.5, "Debye_temperature_from_the_elastic_constants_in_K": 428, "least_lattice_thermal_conductivity_at_300_K_by_Cahill's_model_in_W/(m_K)": 1.02, "lattice_thermal_conductivity_at_300_K_by_Slack's_formula_in_W/(m_K)": null}, "structure": {"cell": {"a": 5.723, "c": 7.134}, "sites": [["Ni", "9d", 0.744, 0, 0], ["S", "6c", 0, 0, 0.2447]], "relaxed_in": "PBE", "starting_structure": "a measured one from the Crystallography Open Database"}, "notes_on_the_results": {"notes": ["Sound, from the elastic constants by the DFT code's PBE: in a polycrystal 5.83 km/s lengthwise and 3.07 in shear, from a bulk modulus of 127 GPa, a shear modulus of 55.6 GPa and a density of 5.91 g/cm³. Its acoustic impedance is 34.5 MRayl.", "The three waves' speeds in km/s are 5.99, 3.09 and 2.81 along a; 5.97, 2.99 and 2.99 along c. Over all directions they range from 2.81 to 6.01.", "Debye temperature: 428 K, from a mean speed of 3.42 km/s, which is over the single crystal's directions and weights the slowest waves most.", "Cahill's model gives 1.02 W/(m K) at 300 K for the conductivity that its lattice would have as a glass, which is roughly the least that it could have.", "In PBE it is a metal, whose electrons carry and scatter heat, so Slack's estimate is left out."]}, "run_times": {"this_calculation": ["PBE relaxation in a fixed cell for the elastic constants, 4 runs (5 atoms, 17×17×17 k-mesh): from 55 s (4 steps) to 3.7 min (5 steps) on 16 vCPUs, summing to 7.9 min."]}}